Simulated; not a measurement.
{"formula": "Cr3B4", "space_group": "Immm", "property": "magnetic order and moments", "units": {"net spin moment": "μB per formula unit", "spin moment of Cr": "μB"}, "notes": ["An atom's calculated moment is the spin within a sphere whose radius is about 0.4 of its shortest bond. That isn't what is measured: in an ionic crystal it leaves out part of the ion's spin, a tenth in one test. So no difference from a measured moment is worked out.", "The measured volume is a single paper's, mostly at room temperature, and other papers' can differ from it by 1 or 2%.", "A ground state's magnetic order is among collinear orders.", "A ground state's net spin moment is of the spins alone.", "A ground state's spin moment of Cr is of the spin within an atomic sphere.", "A hybrid's magnetic order is among a few collinear orders from r²SCAN's search.", "The starting structure is a measured one from the Crystallography Open Database, with 7 atoms in the primitive cell.", "Each ground state has the lowest of a few collinear magnetic orders, which needn't be the real crystal's.", "A method without structure_from relaxed the crystal itself. Its time sums all of its runs on this crystal, with any search of magnetic orders. A method with structure_from starts from that ground state, whose runs its time leaves out, and so does one with relaxed_again_from, which then relaxes the crystal by its own method. Runs on elements and free atoms, which many crystals share, are mostly left out too. Machines differ, so like runs' times can differ severalfold. K-points are counted before symmetry."], "calculated": {"the local density approximation": [{"method": "LDA", "program": "our DFT code", "values": {"magnetic order": "none", "net spin moment": 0.0, "spin moment of Cr": 0.0}, "volume_above_measured_percent": -7.4, "vCPU_hours": 0.18, "longest_run": "Our DFT code, LDA single point (14 atoms, 288 k-points, spin-polarised, light settings): 11 s on 4 vCPUs (AMD EPYC)"}], "GGAs": [{"method": "AM05", "program": "VASP 6.6.1", "values": {"magnetic order": "none", "net spin moment": 0.0, "spin moment of Cr": 0.0}, "volume_above_measured_percent": -5.5}, {"method": "BLYP", "program": "our DFT code", "values": {"magnetic order": "none", "net spin moment": 0.0, "spin moment of Cr": 0.0}, "volume_above_measured_percent": 0.4, "vCPU_hours": 0.48, "longest_run": "Our DFT code, BLYP relaxation (14 atoms, 288 k-points, spin-polarised, 11 steps): 18 s on 16 vCPUs (AMD EPYC)"}, {"method": "PBE", "program": "VASP 6.6.1", "values": {"magnetic order": "none", "net spin moment": 0.0, "spin moment of Cr": 0.0}, "volume_above_measured_percent": -2.7}, {"method": "PBE", "program": "our DFT code", "values": {"magnetic order": "none", "net spin moment": 0.0, "spin moment of Cr": 0.0}, "volume_above_measured_percent": -2.7, "vCPU_hours": 0.36, "longest_run": "Our DFT code, PBE relaxation (14 atoms, 288 k-points, spin-polarised, 8 steps): 19 s on 16 vCPUs (AMD EPYC)"}, {"method": "PBEsol", "program": "our DFT code", "values": {"magnetic order": "none", "net spin moment": 0.0, "spin moment of Cr": 0.0}, "volume_above_measured_percent": -5.1, "vCPU_hours": 0.19, "longest_run": "Our DFT code, PBEsol single point (14 atoms, 288 k-points, spin-polarised, light settings): 10 s on 4 vCPUs (AMD EPYC)"}, {"method": "PBEsol", "program": "VASP 6.6.1", "values": {"magnetic order": "none", "net spin moment": 0.0, "spin moment of Cr": 0.0}, "volume_above_measured_percent": -5.0}, {"method": "revPBE", "program": "our DFT code", "values": {"magnetic order": "none", "net spin moment": 0.0, "spin moment of Cr": 0.0}, "volume_above_measured_percent": -1.4, "vCPU_hours": 0.47, "longest_run": "Our DFT code, revPBE relaxation (14 atoms, 288 k-points, spin-polarised, 10 steps): 17 s on 16 vCPUs (AMD EPYC)"}, {"method": "RPBE", "program": "our DFT code", "values": {"magnetic order": "none", "net spin moment": 0.0, "spin moment of Cr": 0.0}, "volume_above_measured_percent": -1.0, "vCPU_hours": 0.56, "longest_run": "Our DFT code, RPBE relaxation (14 atoms, 288 k-points, spin-polarised, 9 steps): 37 s on 16 vCPUs (AMD EPYC)"}], "GGAs with dispersion forces": [{"method": "BEEF-vdW", "program": "VASP 6.6.1", "values": {"magnetic order": "none", "net spin moment": 0.0, "spin moment of Cr": 0.0}, "volume_above_measured_percent": -2.5}, {"method": "optB86b-vdW", "program": "VASP 6.6.1", "values": {"magnetic order": "none", "net spin moment": 0.0, "spin moment of Cr": 0.0}, "volume_above_measured_percent": -3.4}, {"method": "optB88-vdW", "program": "VASP 6.6.1", "values": {"magnetic order": "none", "net spin moment": 0.0, "spin moment of Cr": 0.0}, "volume_above_measured_percent": -2.4}, {"method": "PBE+D3", "program": "our DFT code", "values": {"magnetic order": "none", "net spin moment": 0.0, "spin moment of Cr": 0.0}, "volume_above_measured_percent": -5.2, "vCPU_hours": 0.34, "longest_run": "Our DFT code, PBE+D3 relaxation (14 atoms, 288 k-points, spin-polarised, 9 steps): 13 s on 16 vCPUs (AMD EPYC)"}, {"method": "rev-vdW-DF2", "program": "VASP 6.6.1", "values": {"magnetic order": "none", "net spin moment": 0.0, "spin moment of Cr": 0.0}, "volume_above_measured_percent": -3.5}, {"method": "revPBE+D3", "program": "our DFT code", "values": {"magnetic order": "none", "net spin moment": 0.0, "spin moment of Cr": 0.0}, "volume_above_measured_percent": -6.4, "vCPU_hours": 0.33, "longest_run": "Our DFT code, revPBE+D3 relaxation (14 atoms, 288 k-points, spin-polarised, 8 steps): 15 s on 16 vCPUs (AMD EPYC)"}, {"method": "rVV10", "program": "VASP 6.6.1", "values": {"magnetic order": "none", "net spin moment": 0.0, "spin moment of Cr": 0.0}, "volume_above_measured_percent": -2.0}, {"method": "vdW-DF-cx", "program": "VASP 6.6.1", "values": {"magnetic order": "none", "net spin moment": 0.0, "spin moment of Cr": 0.0}, "volume_above_measured_percent": -4.0}, {"method": "vdW-DF2", "program": "VASP 6.6.1", "values": {"magnetic order": "none", "net spin moment": 0.0, "spin moment of Cr": 0.0}, "volume_above_measured_percent": 1.2}, {"method": "vdW-DF3-opt2", "program": "VASP 6.6.1", "values": {"magnetic order": "none", "net spin moment": 0.0, "spin moment of Cr": 0.0}, "volume_above_measured_percent": -3.8}], "meta-GGAs": [{"method": "LAK", "program": "VASP 6.6.1", "qualified_as": {"net spin moment": "in its own antiferromagnetic order"}, "values": {"magnetic order": "antiferromagnetic", "net spin moment": 0.0, "spin moment of Cr": 1.86}, "volume_above_measured_percent": 3.8}, {"method": "MS2", "program": "VASP 6.6.1", "notes": ["In our tests on magnetic metals, MS2's runs in VASP on one structure settled in states up to 0.17 eV per atom apart."], "values": {"magnetic order": "ferromagnetic", "net spin moment": 2.23, "spin moment of Cr": 1.36}, "volume_above_measured_percent": -2.0}, {"method": "revTPSS", "program": "VASP 6.6.1", "values": {"magnetic order": "none", "net spin moment": 0.0, "spin moment of Cr": 0.0}, "volume_above_measured_percent": -4.8}, {"method": "r²SCAN", "program": "our DFT code", "qualified_as": {"net spin moment": "in its own antiferromagnetic order"}, "notes": ["In our tests r²SCAN made most magnetic metals' net moments too large, a few by over half. A weak moment can be several times too large, and even a large one may not be real."], "values": {"magnetic order": "antiferromagnetic", "net spin moment": 0.0, "spin moment of Cr": 1.48}, "volume_above_measured_percent": 0.0, "vCPU_hours": 1.7, "H100_GPU_hours": 0.0038, "longest_run": "Our DFT code, r²SCAN relaxation (7 atoms, 576 k-points, spin-polarised, 11 steps): 7.1 min on 4 vCPUs (Intel Xeon 6975P-C)"}, {"method": "r²SCAN", "program": "VASP 6.6.1", "qualified_as": {"net spin moment": "in its own antiferromagnetic order"}, "notes": ["In our tests r²SCAN made most magnetic metals' net moments too large, a few by over half. A weak moment can be several times too large, and even a large one may not be real."], "values": {"magnetic order": "antiferromagnetic", "net spin moment": 0.0, "spin moment of Cr": 1.49}, "volume_above_measured_percent": 0.2}, {"method": "r²SCAN", "program": "ABINIT 10.8.3", "qualified_as": {"net spin moment": "in its own antiferromagnetic order"}, "notes": ["In our tests r²SCAN made most magnetic metals' net moments too large, a few by over half. A weak moment can be several times too large, and even a large one may not be real."], "values": {"magnetic order": "antiferromagnetic", "net spin moment": 0.0, "spin moment of Cr": 1.48}, "volume_above_measured_percent": -0.1}, {"method": "r²SCAN+D3", "program": "our DFT code", "qualified_as": {"net spin moment": "in its own antiferromagnetic order"}, "notes": ["In our tests, without D3, r²SCAN made most magnetic metals' net moments too large, a few by over half. A weak moment can be several times too large, and even a large one may not be real."], "values": {"magnetic order": "antiferromagnetic", "net spin moment": 0.0, "spin moment of Cr": 1.51}, "volume_above_measured_percent": -3.2, "vCPU_hours": 2.0, "longest_run": "Our DFT code, r²SCAN+D3 relaxation (7 atoms, 576 k-points, spin-polarised, 13 steps): 2.3 min on 16 vCPUs (AMD EPYC)"}, {"method": "r²SCAN+D4", "program": "our DFT code", "qualified_as": {"net spin moment": "in its own antiferromagnetic order"}, "notes": ["In our tests, without D4, r²SCAN made most magnetic metals' net moments too large, a few by over half. A weak moment can be several times too large, and even a large one may not be real."], "values": {"magnetic order": "antiferromagnetic", "net spin moment": 0.0, "spin moment of Cr": 1.52}, "volume_above_measured_percent": -2.9, "vCPU_hours": 2.0, "longest_run": "Our DFT code, r²SCAN+D4 relaxation (7 atoms, 576 k-points, spin-polarised, 15 steps): 2.3 min on 16 vCPUs (AMD EPYC)"}, {"method": "r²SCAN+rVV10", "program": "our DFT code", "qualified_as": {"net spin moment": "in its own antiferromagnetic order"}, "notes": ["In our tests, without rVV10, r²SCAN made most magnetic metals' net moments too large, a few by over half. A weak moment can be several times too large, and even a large one may not be real."], "values": {"magnetic order": "antiferromagnetic", "net spin moment": 0.0, "spin moment of Cr": 1.52}, "volume_above_measured_percent": -2.3, "vCPU_hours": 1.9, "longest_run": "Our DFT code, r²SCAN+rVV10 relaxation (7 atoms, 576 k-points, spin-polarised, 10 steps): 2.4 min on 16 vCPUs (AMD EPYC)"}, {"method": "SCAN", "program": "VASP 6.6.1", "qualified_as": {"net spin moment": "in its own antiferromagnetic order"}, "values": {"magnetic order": "antiferromagnetic", "net spin moment": 0.0, "spin moment of Cr": 1.54}, "volume_above_measured_percent": -0.3}], "hybrid functionals": [{"method": "B3LYP", "program": "our DFT code", "qualified_as": {"net spin moment": "in its own antiferromagnetic order"}, "notes": ["In a magnetic alloy or element, B3LYP has several states of the d orbitals, and one of lower symmetry may lie below this one. In our tests in HSE06 one did in four of eight such metals, by 0.04 to 0.21 eV per atom. Opposed spins can themselves lower the symmetry and reach such a state, so the difference between the two orders may be off by as much."], "values": {"magnetic order": "antiferromagnetic", "net spin moment": 0.0, "spin moment of Cr": 2.29}, "volume_above_measured_percent": 5.6, "vCPU_hours": 27, "H100_GPU_hours": 0.0038, "longest_run": "Our DFT code, B3LYP single point (7 atoms, 200 k-points, spin-polarised): 15 min on 16 vCPUs (AMD EPYC)"}, {"method": "HSE06", "program": "our DFT code", "qualified_as": {"net spin moment": "in its own antiferromagnetic order"}, "notes": ["In a magnetic alloy or element, HSE06 has several states of the d orbitals, and one of lower symmetry may lie below this one. In our tests in HSE06 one did in four of eight such metals, by 0.04 to 0.21 eV per atom. Opposed spins can themselves lower the symmetry and reach such a state, so the difference between the two orders may be off by as much."], "values": {"magnetic order": "antiferromagnetic", "net spin moment": 0.0, "spin moment of Cr": 2.38}, "volume_above_measured_percent": 3.8, "vCPU_hours": 14, "H100_GPU_hours": 0.0038, "longest_run": "Our DFT code, HSE06 single point (7 atoms, 200 k-points, spin-polarised): 12 min on 16 vCPUs (AMD EPYC)"}, {"method": "HSE06+D3", "program": "our DFT code", "qualified_as": {"net spin moment": "in its own antiferromagnetic order"}, "notes": ["In a magnetic alloy or element, HSE06+D3 has several states of the d orbitals, and one of lower symmetry may lie below this one. In our tests in HSE06 one did in four of eight such metals, by 0.04 to 0.21 eV per atom. Opposed spins can themselves lower the symmetry and reach such a state, so the difference between the two orders may be off by as much."], "values": {"magnetic order": "antiferromagnetic", "net spin moment": 0.0, "spin moment of Cr": 2.22}, "volume_above_measured_percent": -0.3, "vCPU_hours": 16, "longest_run": "Our DFT code, HSE06+D3 single point (14 atoms, 100 k-points, spin-polarised): 18 min on 16 vCPUs (AMD EPYC)"}, {"method": "HSEsol", "program": "our DFT code", "qualified_as": {"magnetic order": "its energy against the other sort of order wasn't established", "net spin moment": "in its own antiferromagnetic order"}, "values": {"magnetic order": "antiferromagnetic", "net spin moment": 0.0, "spin moment of Cr": 2.18}, "volume_above_measured_percent": 0.6, "vCPU_hours": 15, "H100_GPU_hours": 0.0038, "longest_run": "Our DFT code, HSEsol relaxation (14 atoms, 100 k-points, spin-polarised, 6 steps): 22 min on 16 vCPUs (Intel Xeon)"}, {"method": "PBE0", "program": "our DFT code", "qualified_as": {"magnetic order": "its energy against the other sort of order wasn't established", "net spin moment": "in its own antiferromagnetic order"}, "values": {"magnetic order": "antiferromagnetic", "net spin moment": 0.0, "spin moment of Cr": 2.38}, "volume_above_measured_percent": 3.7, "vCPU_hours": 27, "H100_GPU_hours": 0.0038, "longest_run": "Our DFT code, PBE0 relaxation (14 atoms, 100 k-points, spin-polarised, 6 steps): 19 min on 16 vCPUs (AMD EPYC)"}, {"method": "r²SCAN0", "program": "our DFT code", "qualified_as": {"net spin moment": "in its own antiferromagnetic order"}, "notes": ["In a magnetic alloy or element, r²SCAN0 has several states of the d orbitals, and one of lower symmetry may lie below this one. In our tests in HSE06 one did in four of eight such metals, by 0.04 to 0.21 eV per atom. Opposed spins can themselves lower the symmetry and reach such a state, so the difference between the two orders may be off by as much."], "values": {"magnetic order": "antiferromagnetic", "net spin moment": 0.0, "spin moment of Cr": 2.69}, "volume_above_measured_percent": 6.0, "vCPU_hours": 21, "H100_GPU_hours": 0.0038, "longest_run": "Our DFT code, r²SCAN0 relaxation (14 atoms, 100 k-points, spin-polarised, 7 steps): 34 min on 16 vCPUs (Intel Xeon)"}, {"method": "r²SCANh", "program": "our DFT code", "qualified_as": {"net spin moment": "in its own antiferromagnetic order"}, "notes": ["In a magnetic alloy or element, r²SCANh has several states of the d orbitals, and one of lower symmetry may lie below this one. In our tests in HSE06 one did in four of eight such metals, by 0.04 to 0.21 eV per atom. Opposed spins can themselves lower the symmetry and reach such a state, so the difference between the two orders may be off by as much."], "values": {"magnetic order": "antiferromagnetic", "net spin moment": 0.0, "spin moment of Cr": 2.08}, "volume_above_measured_percent": 2.1, "vCPU_hours": 8.8, "H100_GPU_hours": 0.0038, "longest_run": "Our DFT code, r²SCAN relaxation (7 atoms, 576 k-points, spin-polarised, 11 steps): 7.1 min on 4 vCPUs (Intel Xeon 6975P-C)"}]}, "without_a_value": [{"methods": ["PBE+U in our DFT code"], "why": "Our set-up doesn't run it: PBE+U's Hubbard U and elements' energies were fitted to oxides, and don't hold in an alloy."}, {"methods": ["r²SCAN-L in VASP"], "why": "It gave no result. The electrons settled in another state when the bands were calculated."}, {"methods": ["OFR2 in VASP"], "why": "Our set-up doesn't run it."}]}